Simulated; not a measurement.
{"formula": "PbBi2S4", "space_group": "Pnma", "property": "relaxed structure and ground state", "method": {"name": "SCAN", "program": "VASP 6.6.1", "in_general": "The crystal is relaxed with density functional theory in VASP, a plane-wave PAW code, using SCAN, a meta-GGA functional, with spin. DFT starts from a learned potential's guess (PET-MAD or PET-OMat) where that lies near the starting structure, and from the starting structure too where the guess goes far. A few collinear magnetic orders are tried wherever a moment survives, and the relaxation keeps the starting symmetry unless such an order lowers it. All this is at 0 K, for perfectly ordered crystals, without zero-point energy, spin–orbit coupling, a Hubbard U or long-range dispersion forces. VASP gives the energies, forces and stresses, and our own optimiser moves the atoms and the cell, with the stress corrected for the finite cutoff.", "caveats": ["Spin–orbit coupling, which is left out, may narrow or close this gap. In our tests on 266 insulators with bismuth, pooled over methods from PBE and r²SCAN to hybrids and G₀W₀, it took 0.45 eV off the gap in the median, and up to 1.7."]}, "structure": {"cell": {"a": 12.19, "b": 4.047, "c": 14.765}, "sites": [["Pb", "4c", 0.2214, 0.25, 0.1646], ["Bi", "4c", 0.0785, 0.25, 0.8981], ["Bi", "4c", 0.0692, 0.25, 0.3927], ["S", "4c", -0.0045, 0.25, 0.2131], ["S", "4c", 0.0786, 0.25, 0.5849], ["S", "4c", 0.2827, 0.25, 0.8103], ["S", "4c", 0.3623, 0.25, 0.5274]], "relaxed_in": "SCAN", "starting_structure": "a measured one from the Crystallography Open Database", "before_relaxation": {"space_group": "Pnma", "cell": {"a": 11.802, "b": 4.076, "c": 14.569}, "sites": [["Pb", "4c", 0.2467, 0.25, 0.1526], ["Bi", "4c", 0.0681, 0.25, 0.8906], ["Bi", "4c", 0.1019, 0.25, 0.4053], ["S", "4c", 0.0174, 0.25, 0.2117], ["S", "4c", 0.0532, 0.25, 0.5931], ["S", "4c", 0.2587, 0.25, 0.7972], ["S", "4c", 0.3356, 0.25, 0.5161]]}}, "values": {"volume_Å3_per_atom": 26.02, "density_g_per_cm3": 6.87, "formation_energy_eV_per_atom": -0.388, "band_gap_eV": 1.17, "least_direct_gap_eV": 1.41, "magnetic_order": "none"}, "measured": ["Measured at an unlisted temperature: a = 11.802 Å, b = 4.076 Å and c = 14.569 Å (Olsen et al., Physics and Chemistry of Minerals, 2007; COD 9010916). The relaxed volume is 3.9% larger. In the measured cell, the relaxed fractional coordinates put the farthest atom 0.43 Å from its measured place."], "notes_on_the_results": {"notes": ["Relaxed PbBi₂S₄: space group Pnma, 28 atoms in the primitive cell, 26.02 Å³ per atom, 6.87 g/cm³", "Neighbours: Pb has 7 S at 2.85 to 3.38 Å [1 more S at 3.80 Å]. Bi1 and Bi2 have 6 S at 2.73 to 2.97 Å [BiS₆ octahedron, angles 79 to 113°]. S1 has 3 Bi (2 at 2.76 and 1 at 2.80 Å) and 1 Pb at 2.85 Å. S2 has 3 Bi (2 at 2.73 and 1 at 2.84 Å) and 2 Pb at 3.38 Å. S3 has 3 Bi (1 at 2.81 and 2 at 2.97 Å) and 2 Pb at 2.95 Å. S4 has 3 Bi (1 at 2.86 and 2 at 2.87 Å) and 2 Pb at 3.04 Å. The shortest Pb–Bi distance is 3.85 Å.", "DFT ends in this structure both from the starting structure and from a learned potential's guess.", "Formation energy: −0.388 eV per atom, from fcc Pb (space group Fm-3m), rhombohedral Bi (space group R-3m) and orthorhombic S₈ (space group Fddd).", "Magnetism: no moments survive from a start with parallel spins.", "Band gap (SCAN): 1.17 eV, indirect, from a point near k = (0, 0.45, 0) to Γ. The least direct gap is 1.41 eV, at a point near k = (0, 0, 0.33). Spin–orbit coupling, which is left out, may narrow or close this gap. In our tests on 266 insulators with bismuth, pooled over methods from PBE and r²SCAN to hybrids and G₀W₀, it took 0.45 eV off the gap in the median, and up to 1.7. Here k is in the reciprocal axes of the conventional cell."]}, "run_times": {"this_calculation": ["The learned potential PET-MAD, first guess at the structure, which DFT may not use (28 atoms): 10 s on 4 vCPUs (AMD EPYC).", "VASP, SCAN single point, 2 runs (28 atoms, 8 k-points, spin-polarised, light settings): 13 to 14 min each on 4 vCPUs (AMD EPYC).", "VASP, SCAN single point (28 atoms, 32 k-points): 11 min on 16 vCPUs (AMD EPYC).", "The learned potential PET-OMat, finite-difference Hessian to precondition DFT's relaxation, 3 runs (28 atoms): 9 to 15 s each on 4 vCPUs, summing to 37 s.", "VASP, SCAN relaxation, 3 runs (28 atoms): from 14 min (8 k-points, 7 steps) to 44 min (8 k-points, 9 steps) on 16 vCPUs (Intel Xeon), summing to 98 min.", "VASP, SCAN single point with band energies (28 atoms, 12 k-points, bands at 78 k-points): 46 min on 16 vCPUs (AMD EPYC).", "Together these used 43 vCPU-hours."]}}